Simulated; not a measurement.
{"formula": "Ca3LaAu2", "space_group": "Pmc2_1", "property": "optical response and colour of a metal", "method": {"name": "r²SCAN", "program": "dft", "known_error": "In our tests on 21 metals, its reflectance near 633 nm missed the measured one by 4 percentage points in the median, but by 19 to 28 in copper, TiN and AuAl₂, and in an earlier test by 38 in VN."}, "notes": ["The spectrum is that of independent particles, without local fields or spin–orbit coupling. The free electrons' damping isn't calculated, but taken as 0.1 eV. The transitions between bands are smeared by 0.1 eV, and their lifetimes, which would smooth peaks and dips, are left out.", "A reflectance is a flat surface's at normal incidence, and the colour is that of its mirror reflection in daylight. They and ε are means over polarisations. The film is free-standing and has that mean ε, and the sunlight is AM1.5G. The sphere is far smaller than the wavelength, and a value for a range is a mean over photon energy.", "r²SCAN puts the filled d bands of Au too high, so any transitions from them begin too low, in a true metal by some tenths of an eV. r²SCAN misplaces the f levels of La, so the transitions from or to them are unreliable.", "The lowest plasmon is taken as the first energy at which ε₁ rises through zero with an ε₂ under 2, or under 5 if that zero is sharp. The strongest peak of energy loss can lie far higher."], "values": {"unscreened_plasma_energy_of_free_electrons_eV": 1.98, "least_unscreened_plasma_energy_over_polarisations_eV": 1.47, "polarisation_of_plasmon_and_onset": "along a", "lowest_plasmon_eV": 3.85, "interband_onset_eV": null, "width_of_clear_window_above_plasmon_eV": 0.0, "reflectance_percent": {"450 nm": 60, "550 nm": 63, "633 nm": 64, "650 nm": 64}, "permittivity_at_633_nm": {"ε1": -8.7, "ε2": 12}, "interband_ε2": {"0.5 eV": 89, "0.75 eV": 55, "1 eV": 31, "1.25 eV": 25, "1.5 eV": 20, "2 eV": 11, "3 eV": 3.5, "5 eV": 4.8}, "plasmonic_quality_−ε1/ε2_at_633_nm": 0.74, "colour_CIELAB": {"L*": 83, "a*": 0, "b*": 3, "C*": 3}, "sunlight_absorbed_by_an_opaque_piece_percent": 35, "daylight_through_a_10_nm_film_percent": 40, "width_of_hyperbolic_range_eV": 0.0, "absorption_of_a_small_sphere_in_water_um2_per_um3": {"400 to 700 nm": 40, "700 to 1350 nm": 5.9}, "mean_interband_ε2_from_800_to_2500_nm": 40}, "structure": {"cell": {"a": 4.131, "b": 10.87, "c": 8.085}, "sites": [["Ca", "2a", 0, 0.0647, 0], ["Ca", "2a", 0, 0.2867, 0.3144], ["Ca", "2b", 0.5, 0.1929, 0.6588], ["La", "2b", 0.5, 0.4469, 0.9715], ["Au", "2a", 0, 0.4047, 0.686], ["Au", "2b", 0.5, 0.0818, 0.2944]], "relaxed_in": "r²SCAN", "starting_structure": "a calculated one from the Alexandria database"}, "ground_state": {"method": "r²SCAN", "program": "dft", "energy_above_hull_meV_per_atom": 27, "magnetic_order": "none"}, "notes_on_the_results": {"notes": ["The free electrons' plasma energy is 1.98 eV (2.6 along a, 1.5 along b and 1.7 along c). The plasmon is given for light polarised along a, where the crystal conducts best. With the transitions between bands, the lowest plasmon lies at 3.85 eV, where that polarisation's ε₁ rises through zero and ε₂, with the free electrons' part, is 1.8. By axis, the lowest plasmons are: 3.85 eV along a, none under 8 eV (a zero at 3.77 eV is too damped) along b and 3.78 eV along c.", "Up to 8 eV, the mean ε₂ of the transitions between bands has a local peak of 5.2 at 5.2 eV. For light polarised along a, the ε₂ of the transitions between bands is already over 1 at 0.3 eV, the lowest energy that is looked at, so no onset is given. It is over 1 at the plasmon, so no clear window, in which it would stay under 1, opens there.", "Between 0.5 and 5 eV, a small sphere of it in water absorbs with its most prominent peak at 3.19 eV, where its cross-section for each volume is 107 μm² per μm³ and ε is −3.3 + 2.7i for the polarisation that absorbs most. The sphere's plasmon needs ε₁ near −3.5 and a small ε₂.", "From 5.33 eV to 6.13 eV, ε₁ is negative for one polarisation and positive for another, and that is the widest of several such stretches. But to count as hyperbolic it has to be larger in size than ε₂ in both, and no such range is 0.05 eV wide. Within that stretch it comes nearest at 5.87 eV, where ε is −0.47 + 4.8i along a, 0.51 + 5.0i along b and 0.02 + 4.7i along c."]}, "run_times": {"this_property": ["r²SCAN single point with independent-particle optics (12 atoms, 168 k-points, 84-point k-mesh for the optics, 233 bands, k·p interpolation between the k-points): 3.2 min on 4 vCPUs (AMD EPYC)."]}}